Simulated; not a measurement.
{"formula": "CoRhCuGe", "space_group": "F-43m", "property": "magnetocrystalline anisotropy and orbital moments", "method": {"name": "r²SCAN with spin–orbit coupling, in the projected form, by second variation, summed by tetrahedra", "program": "dft", "known_error": "On 20 ferromagnetic metals in our tests, given their measured structures and orders, it had the measured easy direction for 16 and the anisotropy constant within a factor of two for 10, but another order can reverse its sign. r²SCAN has no unique form for spins that can tilt. On 60 random magnets with small cells, in the DFT code but with smearing, older PAW data and coarser k-meshes, the spin–orbit part in its multicollinear form, which we trust less, differed from the projected form's by a median of 21%, and had the other sign for 6. In the projected form, second variation came within 10% of self-consistent runs for 56 of the 58 of those that had both."}, "notes": ["In the calculated order, spins are opposed in half of the Co–Co pairs at 4.13 Å and in all at 5.84 Å. The real crystal's pattern can be another.", "The anisotropy is for 0 K, and includes the dipolar energy. We haven't tested the orbital moments against measurements.", "The remaining notes are on the crystal's structure and ground state.", "r²SCAN puts the magnetic metals Cr, Fe and Co too low in energy beside many of their compounds, so one that has been made can seem unstable, most of all where that element is among its competing phases.", "r²SCAN can give a metal moments that are too large, or that the real one lacks, and can choose the wrong order."], "values": {"anisotropy_constant_MJ_per_m3": 0.028, "anisotropy_energy_meV_per_magnetic_atom": 0.0089, "easy_axis": "[1 −1 1]", "direction_is_clear_of_the_k_point_error": false, "orbital_moments_μB": {"spins along [1 −1 1]": {"Co": 0.052, "Rh": -0.012, "Ge": -0.003}, "spins along [110]": {"Co": 0.05, "Rh": 0.008, "Ge": 0.001}}}, "structure": {"cell": {"a": 5.842}, "sites": [["Co", "4a", 0, 0, 0], ["Rh", "4b", 0.5, 0.5, 0.5], ["Cu", "4c", 0.25, 0.25, 0.25], ["Ge", "4d", 0.75, 0.75, 0.75]], "relaxed_in": "r²SCAN", "starting_structure": "a calculated one from the Alexandria database"}, "ground_state": {"method": "r²SCAN", "program": "dft", "energy_above_hull_meV_per_atom": 122, "magnetic_order": "antiferromagnetic"}, "notes_on_the_results": {"notes": ["Spin–orbit coupling is added to the collinear state by second variation. In r²SCAN the spin moments within atomic spheres are Co ±1.48 μB.", "The easy axis comes out as [1 −1 1]. Spins at right angles to it, along [110], cost 0.0089 meV per magnetic atom more, so K = 0.0285 MJ/m³, to within about 0.0184 from the k-points and how they are summed. K is too near its error, so which direction is easier isn't settled. The order has less symmetry than the crystal, and this is for the domain whose spins are reversed by the shortest step along [101] and kept by that along [011].", "In meV per magnetic atom, the energy along [110] less that along [1 −1 1] is made of +0.0294 from spin–orbit coupling in second variation with smearing, −0.0114 from removing the smearing and −0.0091 from the dipolar fields between the atoms (without a sample's shape). Half the change in each element's spin–orbit energy is Co +0.0470, Rh −0.0149, Cu −0.0020, Ge −0.0031. That splits what two elements cause together equally between them, and would add up to the first part if second order were exact.", "Orbital moments are means over a site's atoms, projected on orthogonalised (Löwdin) atomic orbitals, in second variation, and positive where parallel to the atom's spin.", "The dipolar part is summed over the spin density of the run without spin–orbit coupling. It leaves out each atom's field on itself, taking an atom to be all the points that lie nearest to it. With touching spheres as the atoms, it would be −0.0092 meV per magnetic atom, in place of −0.0091.", "In its projected form, r²SCAN sees the spin density only along the direction that is being tested, so a tilt of the spins away from that direction has no exchange field.", "The finest k-mesh has 3,136 points. The directions' energies are summed on it by tetrahedra, which have no smearing but converge more slowly with the k-mesh. The density, the spin and orbital moments and the elements' shares have a Gaussian smearing of 0.1 eV. The PAW data and the cutoff, of 561 eV, are the defaults of the DFT code."]}, "run_times": {"this_property": ["r²SCAN single point (8 atoms, 392 k-points, spin-polarised): 53 s on 4 vCPUs (Intel Xeon).", "NumPy and SciPy, dipolar sum over the spin density: 5 s on 4 vCPUs (Intel Xeon).", "r²SCAN single point with force-theorem magnetic anisotropy, continued from the converged state, 2 runs (8 atoms, 392 k-points, spin-polarised): 2.0 min and 7.9 min (3,136-point k-mesh for the non-self-consistent bands) on 4 vCPUs (Intel Xeon).", "Together these used 44 vCPU-minutes."]}}